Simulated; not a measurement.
{"formula": "Hf3Ru4Sn", "space_group": "Pmmm", "property": "Mössbauer parameters", "of": {"nucleus": "119Sn"}, "method": {"name": "r²SCAN", "program": "dft", "known_error": "In our tests its isomer shifts missed 27 measured ones by 0.12 mm/s on average, and its splittings were typically a quarter off, and too large for tin(II)."}, "notes": ["The parameters are for atoms at rest. Velocities are for the γ ray of 23.87 keV. The splitting has the sign of eQVzz, for the excited level's tabulated quadrupole moment Q of −132 mb (Stone, IAEA, INDC(NDS)-0833, 2021).", "The isomer shift is against CaSnO₃ or SnO₂, from the density at the nucleus by a straight line that is fitted to the measured shifts of 27 sites. How well it ranks similar crystals hasn't been tested.", "Spin–orbit coupling is left out, which can move the gradients at and beside Hf and Sn. In our tests it moved some heavy elements' by next to nothing, and Bi's in Bi₂Se₃ by over half."], "structure": {"cell": {"a": 3.25, "b": 4.521, "c": 9.098}, "sites": [["Hf", "1a", 0, 0, 0], ["Hf", "2r", 0, 0.5, 0.254], ["Ru", "1f", 0.5, 0.5, 0], ["Ru", "1h", 0.5, 0.5, 0.5], ["Ru", "2s", 0.5, 0, 0.2485], ["Sn", "1c", 0, 0, 0.5]], "relaxed_in": "r²SCAN", "starting_structure": "a calculated one from the Alexandria database"}, "values": {"sites": {"Sn": {"isomer_shift_mm_per_s": 1.22, "quadrupole_splitting_mm_per_s": -0.79, "Vzz_1e21_V_per_m2": 9.24, "asymmetry": 0.39, "Vzz_axis": "along a"}}}, "ground_state": {"method": "r²SCAN", "program": "dft", "energy_above_hull_meV_per_atom": 37, "magnetic_order": "none"}, "notes_on_the_results": {"notes": ["By Löwdin's projections, Sn's valence shell holds 1.21 s and 2.80 p electrons, of which the p orbital along the axis of Vzz holds 0.82 electrons, and the two across it 0.99 each on average. These counts move charge from anions to cations, so they compare only between sites with like neighbours, and to about 0.03 electron. In our tests an imbalance of under 0.2 electron followed the gradient poorly. In a few test crystals an s electron was worth about +3.6 mm/s of shift, and a p electron −0.4."]}, "run_times": {"this_property": ["r²SCAN single point with electric field gradients, 2 runs (8 atoms): 18 s (1,400 k-points) and 30 s (2,808 k-points) on 16 vCPUs (AMD EPYC).", "r²SCAN single point (8 atoms, 640 k-points): 42 s on 4 vCPUs (AMD EPYC).", "Together these used 16 vCPU-minutes."]}}